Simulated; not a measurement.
{"subject": "Diffusion of one Pt adatom on bare InAs(110)", "series": ["Adatoms on bare InAs(110), in which the adatom changes", "Pt adatoms on bare faces of compounds and semiconductors, in which the substrate changes"], "substrate": "The cell has In₃₀As₃₀ and one adatom, in 12.90 × 12.16 Å at 90°, and is 24.6 Å high. The slab was cut from the bulk crystal, with 5 atomic layers and a bare, relaxed back. The lowest 2 are held. Its lattice constants are r²SCAN+rVV10's. The clean slab was relaxed in each semilocal method, also from one random shake, which found nothing lower by over 0.02 eV.", "method": {"r²SCAN+rVV10": "Plane-wave PAW in the DFT code, with a cutoff of 570 eV (the middle of a smooth one), 2 × 2 k-points shifted off Γ, Gaussian smearing of 0.01 eV extrapolated to zero, and a dipole correction. Spin is collinear, with a free moment. Each site and saddle is converged to 0.03 eV/Å on DFT's own forces, and each saddle's DFT curvature along its path is negative or nearly zero, unless a doubt says otherwise. Forces had an SCF tolerance of 1e-6 eV an atom, which is looser than the default. Each energy had the default, and the program's search for lower electronic states.", "rev-vdW-DF2": "Converged in the same way in the same cell, with a cutoff of 420 eV. Its points began at r²SCAN+rVV10's, and it had no search of its own for other sites or paths.", "PBEsol": "Converged in the same way in the same cell, with a cutoff of 420 eV. Its points began at r²SCAN+rVV10's, and it had no search of its own for other sites or paths.", "HSE06+D3(BJ)": "Single points on r²SCAN+rVV10's structures, at 420 eV, with the search for lower electronic states. D3 has its published weights, under which its coefficients can jump along a path, so the barriers are HSE06's without it. Only each route's highest saddle was repeated.", "search": "The learned potential PET-MAD-S v1.6.0, corrected to this case's 56 r²SCAN+rVV10 points, proposed the structures. From 16 unlike places it found 3 sites and traced 10 paths between sites. Exchange with the surface's atoms isn't covered. Every energy here is DFT's, but which sites a saddle joins, and the stability of each point in other directions, rest on that corrected potential. Further rounds let routes stop at minima beneath the surface that lie above the lowest site, but DFT converged no lower route, so the sites and routes are the earlier rounds'.", "left_out": "The energies have no zero-point or thermal part, and no spin–orbit coupling. The cell is neutral, and the surface has no defects but those named."}, "known_errors": ["Against 87 measured barriers on flat faces, mostly of metals, r²SCAN+rVV10's median error is 26% (0.08 eV), more often too high than too low, which misses our mark of 20%. Between cases that share an adatom or a substrate and differ by over 0.1 eV, it has the right order in 169 of 186 pairs, with a mean error of 47% of the mean difference. The measurements have errors too, and those of different laboratories sometimes differ severalfold. Only 9 of them aren't on metals (Ge(001), Si(001), TiO2(110), graphene), and there the median error is 31% (0.09 eV), or 26% in PBEsol.", "Against 26 measured adsorption energies of metal atoms, nearly all on metals, r²SCAN+rVV10's median error is 26% (0.53 eV; always guessing the measured median gives 15%), and it binds too strongly in 21. That misses our mark of 10%.", "A harder search from other starts, begun on another potential, was made for 19 random cases of this sort (4 slower ones, on the less symmetric faces above all, had not ended, and may do worse). It changed 1 of 18 barriers by over 0.03 eV (+0.12 eV), and 3 more had a value in only one of the searches. Rearranged structures are only met by chance, and it met one over 0.1 eV below the usual search's lowest in 4 of those cases. In one its lowest site was 0.1 eV (3%) lower.", "Thicker or wider slabs of this sort weren't tried with an adatom."], "meanings": "An adsorption energy is from the clean slab and the free atom, and is negative where the atom binds. A barrier for hopping is the highest saddle on the lowest route that was found from the adatom's lowest site to a copy of it, less that site's energy. A structure counts as rearranged, and not as a site, if an atom of the slab has left its place, or if the adatom lies over 2 Å below where it would touch the slab from above (by covalent radii).", "doubts": ["Some of these results are doubtful; see the notes after them."], "energies_eV": {"barrier for hopping, in the easiest direction": {"r²SCAN+rVV10": 0.395, "rev-vdW-DF2": 0.392, "PBEsol": 0.391, "HSE06": 0.388}, "barrier for hopping, in any other direction": {"r²SCAN+rVV10": 1.252, "rev-vdW-DF2": 1.199, "PBEsol": 1.363, "HSE06": 1.047}, "adsorption energy": {"r²SCAN+rVV10": -4.932, "rev-vdW-DF2": -4.925, "PBEsol": -5.425, "HSE06+D3(BJ)": -4.628}, "adsorption energy in the rearranged structure": {"r²SCAN+rVV10": -5.214}}, "agreement_between_methods": ["The barrier for hopping spans 0.007 eV among these 4 methods, or 2% of their mean size.", "The adsorption energy spans 0.797 eV among these 4 methods, or 16% of their mean size.", "They agree on the sign of each energy that more than one of them gives."], "routes_in_r²SCAN+rVV10": {"barrier for hopping, in the easiest direction": "The route runs along the [1-10] chains. On the corrected potential the route has 1 move, of 4.3 Å, and advances by (4.3, 0.0) Å.", "barrier for hopping, in any other direction": "The route runs across the [1-10] chains. On the corrected potential the route has 2 moves, of 3.7 and 3.3 Å, and advances by (0.0, 6.1) Å."}, "sites_and_saddles_in_r²SCAN+rVV10": {"lowest site": {"nearest_neighbours_A": "1 As at 2.56, 1 As at 2.59, 2 In at 2.73, 1 In at 2.82", "height_over_the_clean_slab's_outermost_atom_A": -0.16, "most_displaced_atom_of_the_slab": "As, by 0.54 Å", "adatom's_Bader_charge_e": -0.58, "adatom's_Hirshfeld_moment_muB": 0.0, "highest_filled_and_lowest_empty_level_at_the_sampled_k_points_from_the_vacuum_eV": {"r²SCAN+rVV10": [-5.25, -3.9], "HSE06+D3(BJ)": [-5.4, -3.71]}, "atoms_around_the_adatom_A": "Pt 0.00 0.00 0.00; As 0.00 -2.56 0.16; As 0.00 2.57 0.32; In -2.28 1.40 -0.49; In 2.28 1.41 -0.49; In 0.00 -1.54 -2.36; As 2.28 -0.23 -2.51; As -2.28 -0.23 -2.51"}, "saddle of the hop in the easiest direction": {"energy_over_the_lowest_site_eV": 0.395, "nearest_neighbours_A": "1 As at 2.49, 1 As at 2.50, 2 In at 2.68, 1 In at 3.08", "height_over_the_clean_slab's_outermost_atom_A": -0.49, "most_displaced_atom_of_the_slab": "In, by 0.47 Å", "adatom's_Bader_charge_e": -0.58, "adatom's_Hirshfeld_moment_muB": 0.0, "highest_filled_and_lowest_empty_level_at_the_sampled_k_points_from_the_vacuum_eV": {"r²SCAN+rVV10": [-5.06, -3.98], "HSE06+D3(BJ)": [-5.23, -3.75]}, "adatom's_rough_share_of_the_motion_along_the_path": 0.68, "atoms_around_the_adatom_A": "Pt 0.00 0.00 0.00; As -0.62 -2.37 0.45; As 1.48 0.17 -2.01; In 1.66 2.10 -0.04; In -0.76 -1.39 -2.17; In -2.45 1.86 -0.18; As -0.53 3.47 0.56; As -2.86 0.17 -2.12; In 1.54 -3.73 -0.22"}, "saddle of the hop in another direction": {"energy_over_the_lowest_site_eV": 1.252, "nearest_neighbours_A": "1 As at 2.27, 1 In at 2.50", "height_over_the_clean_slab's_outermost_atom_A": 1.29, "most_displaced_atom_of_the_slab": "As, by 0.70 Å", "adatom's_Bader_charge_e": -0.54, "adatom's_Hirshfeld_moment_muB": 0.0, "highest_filled_and_lowest_empty_level_at_the_sampled_k_points_from_the_vacuum_eV": {"r²SCAN+rVV10": [-5.12, -3.78], "HSE06+D3(BJ)": [-5.31, -3.58]}, "adatom's_rough_share_of_the_motion_along_the_path": 0.88, "atoms_around_the_adatom_A": "Pt 0.00 0.00 0.00; As -1.70 0.99 -1.12; In 1.23 -1.01 -1.93; As 3.19 0.55 -1.27; In -3.44 -0.76 -1.95; In -1.19 1.82 -3.59"}, "rearranged structure": {"energy_over_the_lowest_site_eV": -0.282, "place": "beneath the surface", "nearest_neighbours_A": "1 As at 2.40, 1 In at 2.55, 1 As at 2.63, 2 In at 2.78", "height_over_the_clean_slab's_outermost_atom_A": -2.33, "most_displaced_atom_of_the_slab": "In, by 0.87 Å", "adatom's_Bader_charge_e": -0.73, "adatom's_Hirshfeld_moment_muB": 0.0, "highest_filled_and_lowest_empty_level_at_the_sampled_k_points_from_the_vacuum_eV": {"r²SCAN+rVV10": [-5.12, -3.79]}, "atoms_around_the_adatom_A": "Pt 0.00 0.00 0.00; As -0.01 0.25 -2.39; In -0.01 2.46 0.65; As 0.00 0.48 2.58; In 2.17 -0.68 1.60; In -2.18 -0.68 1.60; In 2.18 -1.18 -2.21; In -2.19 -1.18 -2.21; As 2.18 -2.71 -0.05; As -2.19 -2.71 -0.06; In -0.01 -4.18 0.03"}}, "clean_surface": {"band_edges_on_a_Γ_centred_2x2_mesh_from_the_vacuum_eV": {"r²SCAN+rVV10": [-5.1, -4.14], "HSE06+D3(BJ)": [-5.23, -3.97]}, "the_same_at_the_k_points_of_the_adatom's_runs,_which_can_miss_the_edges": {"r²SCAN+rVV10": [-5.4, -3.71], "HSE06+D3(BJ)": [-5.54, -3.54]}}, "free_atom": {"moment_muB": {"r²SCAN+rVV10": 2.0, "rev-vdW-DF2": 2.0, "PBEsol": 2.0, "HSE06+D3(BJ)": 2.0}, "has_fractional_occupations_in": ["rev-vdW-DF2", "PBEsol"]}, "notes_on_the_results": {"doubts": ["The search met a structure in which the atom has gone beneath the surface, or displaced or reacted with its atoms, and which is 0.28 eV lower in r²SCAN+rVV10. So any barriers are those of a metastable adatom, and the barrier to that structure, which wasn't calculated, may be lower.", "In r²SCAN+rVV10 a path between sites that is lower than the hop leads down into a rearranged structure, on the corrected potential. It wasn't counted as a hop, so the atom may well sink or react before it hops, and no rates are given.", "At the saddle of the hop in the easiest direction an atom far from the adatom has moved by 0.4 Å, so its energy probably depends on the cell's size."]}, "run_times": ["r²SCAN+rVV10 relaxation of a clean slab (60 atoms): 108 s on 16 vCPUs (AMD EPYC).", "search for sites and paths on the learned potential PET-MAD-S v1.6.0 (61 atoms): 223 s on 8 vCPUs (AMD EPYC).", "r²SCAN+rVV10 single points that steer the search in the DFT code, 16 runs (61 atoms): 140 to 1,154 s each on 16 vCPUs (AMD EPYC, AMD EPYC 9755, Intel Xeon, Intel Xeon 6975P-C).", "search for sites and paths on the learned potential PET-MAD-S v1.6.0, corrected to the DFT points so far, 9 runs (61 atoms): 398 to 1,338 s each on 8 vCPUs (AMD EPYC).", "r²SCAN+rVV10 points that settle a minimum, and its search for lower states, in the DFT code, 7 runs (61 atoms): 380 to 728 s each on 16 vCPUs (AMD EPYC, Intel Xeon).", "r²SCAN+rVV10 points that settle a saddle, and its search for lower states, in the DFT code, 3 runs (61 atoms): 424 to 1,649 s each on 16 vCPUs (AMD EPYC, Intel Xeon).", "r²SCAN+rVV10 single point of a clean slab, with the search for lower states, in the DFT code (60 atoms): 156 s on 16 vCPUs (AMD EPYC).", "r²SCAN+rVV10 states of a free atom in the DFT code (1 atoms): 323 s on 8 vCPUs (AMD EPYC).", "r²SCAN+rVV10 single point of a clean slab, for its band edges, in the DFT code (60 atoms): 16 s on one H200.", "r²SCAN+rVV10 single points for the adatom's vibrations in the DFT code, 3 runs (61 atoms): 154 to 597 s each on 16 vCPUs (AMD EPYC, Intel Xeon Platinum 8259CL).", "rev-vdW-DF2 relaxation of a clean slab, 2 runs (60 atoms): 60 to 90 s each on 16 vCPUs (AMD EPYC).", "rev-vdW-DF2 single point of a clean slab, with the search for lower states, in the DFT code (60 atoms): 99 s on 16 vCPUs (AMD EPYC).", "rev-vdW-DF2 states of a free atom in the DFT code (1 atoms): 41 s on 8 vCPUs (AMD EPYC).", "rev-vdW-DF2 points that settle a minimum, and its search for lower states, in the DFT code (61 atoms): 510 s on 16 vCPUs (Intel Xeon).", "rev-vdW-DF2 points that settle a saddle, and its search for lower states, in the DFT code, 2 runs (61 atoms): 261 to 346 s each on 16 vCPUs (AMD EPYC, Intel Xeon).", "PBEsol relaxation of a clean slab, 2 runs (60 atoms): 11 to 75 s each on 16 vCPUs (AMD EPYC).", "PBEsol single point of a clean slab, with the search for lower states, in the DFT code (60 atoms): 97 s on 16 vCPUs (AMD EPYC).", "PBEsol states of a free atom in the DFT code (1 atoms): 16 s on 8 vCPUs (AMD EPYC).", "PBEsol points that settle a minimum, and its search for lower states, in the DFT code (61 atoms): 144 s on 16 vCPUs (AMD EPYC).", "PBEsol points that settle a saddle, and its search for lower states, in the DFT code, 2 runs (61 atoms): 211 to 656 s each on 16 vCPUs (AMD EPYC, Intel Xeon).", "HSE06+D3(BJ) single point of a clean slab, with the search for lower states, in the DFT code (60 atoms): 39 s on one H200.", "HSE06+D3(BJ) states of a free atom in the DFT code (1 atoms): 63 s on 8 vCPUs (AMD EPYC).", "HSE06+D3(BJ) single point of a clean slab, for its band edges, in the DFT code (60 atoms): 11 s on one H200.", "HSE06+D3(BJ) single points, with the search for lower states, in the DFT code (61 atoms): 80 s on one H100."]}